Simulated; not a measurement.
{"formula": "V2WMo", "space_group": "P4/mmm", "property": "relaxed structure and formation energy", "method": {"name": "r²SCAN", "program": "dft", "known_error": "On alloys and other crystals with few anions or none in our tests, it missed measured formation enthalpies by 0.05 eV per atom and volumes by 1.5% on average. Its competing phases and elements may have used any of our builds. Put on one zero, their energies agreed within 0.13 meV per atom in nine of ten, but about one magnetic run in fifty ended in another state."}, "notes": ["A learned potential took the relaxation's first steps, and DFT finished it. No distortion of lower symmetry was looked for, except any that an order of spins or orbitals brings, so the crystal may be unstable against one.", "The values with spin–orbit coupling rest on a further run, with no atom moved. All the others leave it out.", "The hull is built from a list of measured and predicted phases of these elements, in the same method. Most of those were relaxed by a learned potential and then loosely by DFT, which in a few left the potential's cell as it was.", "In our tests the cohesive energies of 22 transition metals missed by 0.4 eV per atom on average, and a compound carries its elements' errors in proportion.", "The states at the Fermi level are averaged over about 0.1 eV.", "The formation energy is relative to bcc V, bcc W and bcc Mo."], "values": {"formation_energy_eV_per_atom": -0.106, "energy_above_hull_meV_per_atom": 5, "cohesive_energy_eV_per_atom": 5.84, "band_gap_eV": 0.0, "states_at_fermi_level_per_eV_per_atom": 0.7, "unenhanced_sommerfeld_coefficient_mJ_per_K2_per_mol_of_atoms": 1.65, "density_g_per_cm3": 11.05, "volume_Å3_per_atom": 14.34, "magnetic_order": "none", "formation_energy_with_spin_orbit_eV_per_atom": -0.1, "band_gap_with_spin_orbit_eV": 0.0, "states_at_fermi_level_with_spin_orbit_per_eV_per_atom": 0.7, "dimensions_of_bonding": 3, "is_polar": false, "nearest_neighbours_Å": {"V–Mo": 2.65, "V–W": 2.66}, "neighbours": {"V": "4 Mo at 2.65 Å, 4 W at 2.66 Å and 6 V (1 at 3.05, 4 at 3.06 and 1 at 3.08 Å)", "W": "8 V at 2.66 Å, 4 W at 3.06 Å and 2 Mo at 3.06 Å", "Mo": "8 V at 2.65 Å, 4 Mo at 3.06 Å and 2 W at 3.06 Å"}, "lowest_mixture_of_other_formulas": [{"formula": "V3Mo2", "space_group": "R-3m", "share_of_atoms": 0.625, "formation_energy_eV_per_atom": -0.121, "structure_is_by_analogy": true}, {"formula": "VW2", "space_group": "I4/mmm", "share_of_atoms": 0.375, "formation_energy_eV_per_atom": -0.096, "structure_is_from": "OQMD"}], "energy_above_that_mixture_meV_per_atom": 5}, "structure": {"cell": {"a": 3.059, "c": 6.13}, "sites": [["V", "2g", 0, 0, 0.2514], ["W", "1c", 0.5, 0.5, 0], ["Mo", "1d", 0.5, 0.5, 0.5]], "relaxed_in": "r²SCAN", "before_relaxation": {"source": "a calculated one from the Alexandria database", "space_group": "P4/mmm", "cell": {"a": 3.078, "c": 6.159}, "sites": [["V", "2g", 0, 0, 0.2513], ["W", "1c", 0.5, 0.5, 0], ["Mo", "1d", 0.5, 0.5, 0.5]]}}, "notes_on_the_results": {"notes": ["Another structure of this formula, one from the Materials Project in space group Fm-3m, lies 5 meV per atom above the crystal, which counts as a tie, and has nearly the same volume.", "No lower state came from starting with parallel or opposed spins."]}, "run_times": {"relaxation_and_ground_state": ["The learned potential PET-OMat, first guess at the structure, which DFT may not use (4 atoms): 12 s on 4 vCPUs (AMD EPYC).", "r²SCAN single point, 10 runs: from 6 s (4 atoms, 512 k-points, light settings) to 14 s (8 atoms, 256 k-points, spin-polarised, light settings) on 4 vCPUs (AMD EPYC), summing to 1.7 min.", "r²SCAN relaxation (4 atoms, 648 k-points, 5 steps): 11 s on 4 vCPUs (AMD EPYC).", "r²SCAN relaxation (4 atoms, 3,584 k-points, 5 steps): 12 s on 16 vCPUs (AMD EPYC).", "r²SCAN single point with band energies (4 atoms, 810 k-points, bands at 325 k-points): 10 s on 4 vCPUs (AMD EPYC).", "r²SCAN single point with density of states (4 atoms, 2,744 k-points): 14 s on 4 vCPUs (AMD EPYC).", "r²SCAN+SOC single point with density of states (4 atoms, 2,744 k-points): 15 s on 16 vCPUs (AMD EPYC).", "Together these used 17 vCPU-minutes."]}}